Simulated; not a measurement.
{"subject": "A step of wet etching: the Si–Ge bond of SiH(OH)₂–GeH₃, attacked in water by water, with 3 further water molecules", "context": "The cluster is a free molecule that stands for one site of SiGe, with no lattice to hold it. The etchant is met in rinses and every aqueous bath. Clusters and etchants are crossed systematically, so this needn't be a workable etch, and one step's rate isn't a film's etch rate.", "cluster_smiles": "O[SiH:1](O)[GeH3:2]", "etchant_smiles": "[OH2:3]", "numbered_atoms": "1 is the centre, 2 leaves it, and 3 or an atom like it attacks. Protons on N, O, S and halogens are free to move, so the names are of the starting forms.", "total_charge": 0, "method": {"search": "A learned potential (OrbMol-v2), with a correction for the solvent that we fitted to DFT, searched at random for the complexes, intermediates and saddles, with protons passing directly or by way of the other molecules. It kept only paths on which the named etchant breaks the named bond, though a water may bind the centre too, and which leave the cluster's other bonds whole. So an attack by another of the molecules, on another bond or on a capping group may be faster. Most of that search ran on a quicker network that we taught to copy the potential, which then refined the lowest. All structures are closed shells, so no path by way of radicals, or of the solid's own electrons and holes, was searched.", "structures_and_vibrations": "B3LYP-D4 in PySCF, in a C-PCM continuum of water with SMD's radii (but at least 2 Å for metals), then converged the lowest candidates, followed each saddle downhill to both its ends by relaxations in short steps, and gave the vibrations, by differences of its forces. Its basis is def2-SVP on H to F, and def2-TZVP on heavier atoms without the main groups' f functions, with diffuse functions on N, chalcogens and halogens. Every structure, vibration and energy here is from DFT or beyond. ", "energies": "Final energies are single points by PySCF, in the def2-TZVPD basis with density fitting, in SMD's continuum of water at 25 °C, with SMD18's radii for Br and I and at least 2 Å for each metal. Elements past Kr have def2's scalar-relativistic core potentials, and there is no other relativity, no spin–orbit coupling and no counterpoise correction. The second continuum is C-PCM, with 1.2 times the van der Waals radii (1.32 Å for H, and at least 2.4 Å for metals) and no surface tensions. The values in a vacuum are on the same structures. There most ions with two or more negative charges don't bind their last electrons, which only the basis holds in. CCSD(T) is a composite estimate of its basis limit in a vacuum, with ωB97M-V's solvation energy added: Hartree–Fock in quadruple zeta, MP2's correlation extrapolated from triple and quadruple zeta (both by PySCF), and Psi4's DLPNO-CCSD(T) less its local MP2 in triple zeta, with its normal cut-offs, but for a tight one on pairs and looser ones on triples. The bases are jun-cc-pV(n+d)Z for H, B to F and Al to Cl, cc-pwCVnZ for the d block, and aug-cc-pwCVnZ less its highest diffuse shell for the heavier p block, with core potentials from Cu on. The d block's outer cores and the heavier p block's d shells are correlated, and other cores are frozen. On 14 small reactions of ours, the local approximation was 0.014 eV (0.6% of their mean size) from canonical CCSD(T) on average, and at most 0.04 eV (3%), and bound every complex a little too weakly.", "charges_and_bond_orders": "Charges, Wiberg's bond orders (both in intrinsic atomic orbitals) and frontier levels are ωB97M-V's in SMD. Atoms are numbered by their lines in that point's own structure, and angles are in degrees.", "free_energies": "A free energy adds to each method's energy the zero-point and thermal terms of a rigid rotor and harmonic oscillator, with Grimme's free-rotor entropy for soft modes, at 1 mol/L. Each state is the lowest arrangement that was found for it, with no symmetry number or entropy of conformers, so values are for one bond. Changes of conformer and of hydrogen bonds, the moves of protons away from an intermediate's centre or within the reactants' and products' complexes, and a metal's uptake of water are all taken to be fast.", "barriers_and_rates": "The barrier is the largest rise in free energy along the path, from the separate reactants, their complex, or any intermediate that is reached before that rise's top. B3LYP-D4, with estimated thermal terms, judges which minima off the path are so reached. But where such a minimum seemed deep enough to raise the barrier, and its way in lay within about 30 kJ/mol of that top, ωB97M-V at 25 °C settles it for all methods. Every method's barrier is along the path that is lowest by ωB97M-V, which needn't be its own lowest. Rates are Eyring's, with no tunnelling or recrossing. The continuum is that of pure water at 25 °C at every temperature, which is a rough stand-in for a hot or concentrated bath, and its own entropy is counted in the energy. Bringing molecules together costs a gas's entropy here, so a barrier from the separate reactants probably grows too fast with temperature, by roughly 15 kJ/mol in 100 K, and these rates give no reliable activation energy."}, "known_errors": "These calculations missed their check against measurements, in every method. On 31 measured rates of molecules in water, ωB97M-V's barriers are 13 kJ/mol (17%) off on average, which is over a hundredfold in rate. It orders 49 of 53 clearly different pairs of molecules' rates rightly, but its differences are about as far off as the measured ones are large. Against 19 etch rates of Si, Ge and their compounds, each taken as one site's barrier, it's 27 kJ/mol (30%) off, and orders only 16 of 21 clear pairs rightly, so it doesn't predict selectivities. Its 22 activation energies are 30 kJ/mol (51%) too low on average. No molecule tested an oxidation, fluoride's attack on Si, or any bond of Si or Ge but Si–O, and nothing tested HfO₂, ZrO₂, a low-k film or any III–V compound but AlN. For bonds of Ge, ωB97M-V rightly makes SiGe slower than Si in TMAH, but with a barrier 40 kJ/mol (46%) too high. That of Ge in H₂O₂ is 57 (83%) too high, which wrongly makes it slower than Si there, though it really etches far faster. In our own tests, three new searches in place of the one, with an earlier and less thorough way of following them up, moved 102 barriers by 4 kJ/mol (6%) on average, 13 of them by over 10, and by at most 26. Converging and vibrating the structures again in a triple-zeta basis on every atom moved 21 smaller cases' barriers by 1.2 kJ/mol (1.4%) on average, and by at most 4. The forces leave out the grid's response. Adding it, on a finer grid, moved 34 structures' free energies by 0.3 kJ/mol on average (0.4% of a typical barrier), and by at most 3.", "separate_reactants": {"about": "The zero of every level is the cluster alone at 1 mol/L, and the etchant together with its waters at 13.8 mol/L, which is pure water's 55.3 shared among such clusters, each in the continuum.", "cluster": {"centre": "Si2", "centre's_charge": 1.28, "centre's_neighbours": [{"atoms": "Si2–Ge4", "group": "GeH₃, which leaves", "length_ang": 2.392, "bond_order": 0.92, "charge": 0.14}, {"atoms": "Si2–O1", "group": "OH", "length_ang": 1.658, "bond_order": 0.75, "charge": -0.91, "hydrogen_bonds_accepted": 0, "angle_from_the_leaving_atom": 110}, {"atoms": "Si2–O3", "group": "OH", "length_ang": 1.658, "bond_order": 0.75, "charge": -0.91, "hydrogen_bonds_accepted": 0, "angle_from_the_leaving_atom": 111}, {"atoms": "Si2–H6", "group": "H", "length_ang": 1.477, "bond_order": 0.89, "charge": -0.18, "angle_from_the_leaving_atom": 115}], "highest_filled_eV": -9.667, "lowest_empty_eV": 0.887}, "etchant_with_its_waters": {"molecules": "4 H₂O", "highest_filled_eV": -11.552}}, "mechanism": "associative: the centre takes a new group, and the bond breaks afterwards", "lowest_path_found": [{"point": "the reactants' complex", "molecules": "GeSiH₆O₂ + 4 H₂O", "free_energy_at_25_C_kJ_per_mol": {"ωB97M-V": 8.6, "PBE0-D3(BJ)": 4.1, "r²SCAN-D4": 2.6, "LC-ωPBE-D3(BJ)": 9.5, "ωB97M-V in C-PCM": 10.5}, "energy_without_thermal_terms_by_ωB97M-V_kJ_per_mol": -41.4, "centre": "Si2", "centre's_charge": 1.26, "centre's_neighbours": [{"atoms": "Si2–Ge4", "group": "GeH₃, which leaves", "length_ang": 2.395, "bond_order": 0.91, "charge": 0.13}, {"atoms": "Si2–O1", "group": "OH", "length_ang": 1.648, "bond_order": 0.78, "charge": -0.94, "hydrogen_bonds_accepted": 0, "angle_from_the_leaving_atom": 110}, {"atoms": "Si2–O3", "group": "OH", "length_ang": 1.659, "bond_order": 0.75, "charge": -0.91, "hydrogen_bonds_accepted": 1, "angle_from_the_leaving_atom": 109}, {"atoms": "Si2–H10", "group": "H", "length_ang": 1.48, "bond_order": 0.89, "charge": -0.18, "angle_from_the_leaving_atom": 114}]}, {"point": "saddle 1", "what": "Between the two ends of its descents, Si2–O6 forms.", "unstable_mode_per_cm": "82i", "that_mode_mostly_changes": ["Si2–O6"], "free_energy_at_25_C_kJ_per_mol": {"ωB97M-V": 51.6, "PBE0-D3(BJ)": 54.3, "r²SCAN-D4": 50.5, "LC-ωPBE-D3(BJ)": 55.3, "ωB97M-V in C-PCM": 54.8}, "energy_without_thermal_terms_by_ωB97M-V_kJ_per_mol": 2.9, "note": "By ωB97M-V, with the thermal terms, it lies under a neighbouring minimum, and so is no barrier from that side.", "centre": "Si2", "centre's_charge": 1.26, "centre's_neighbours": [{"atoms": "Si2–Ge4", "group": "GeH₃, which leaves", "length_ang": 2.393, "bond_order": 0.91, "charge": 0.15}, {"atoms": "Si2–O1", "group": "OH", "length_ang": 1.675, "bond_order": 0.72, "charge": -0.91, "hydrogen_bonds_accepted": 0, "angle_from_the_leaving_atom": 118}, {"atoms": "Si2–O3", "group": "OH", "length_ang": 1.687, "bond_order": 0.69, "charge": -0.88, "hydrogen_bonds_accepted": 1, "angle_from_the_leaving_atom": 116}, {"atoms": "Si2–O6", "group": "OH₂", "length_ang": 2.228, "bond_order": 0.21, "charge": -0.75, "hydrogen_bonds_accepted": 0, "angle_from_the_leaving_atom": 84}, {"atoms": "Si2–H10", "group": "H", "length_ang": 1.512, "bond_order": 0.82, "charge": -0.25, "angle_from_the_leaving_atom": 101}], "other_imaginary_modes_counted_as_real_per_cm": ["14i"]}, {"point": "intermediate 1", "what": "an adduct", "molecules": "GeSiH₈O₃ + 3 H₂O", "free_energy_at_25_C_kJ_per_mol": {"ωB97M-V": 52.2, "PBE0-D3(BJ)": 53.1, "r²SCAN-D4": 48.6, "LC-ωPBE-D3(BJ)": 54.6, "ωB97M-V in C-PCM": 55.1}, "energy_without_thermal_terms_by_ωB97M-V_kJ_per_mol": 1.7, "centre": "Si2", "centre's_charge": 1.27, "centre's_neighbours": [{"atoms": "Si2–Ge4", "group": "GeH₃, which leaves", "length_ang": 2.405, "bond_order": 0.89, "charge": 0.12}, {"atoms": "Si2–O1", "group": "OH", "length_ang": 1.683, "bond_order": 0.71, "charge": -0.92, "hydrogen_bonds_accepted": 0, "angle_from_the_leaving_atom": 119}, {"atoms": "Si2–O3", "group": "OH", "length_ang": 1.695, "bond_order": 0.68, "charge": -0.88, "hydrogen_bonds_accepted": 1, "angle_from_the_leaving_atom": 117}, {"atoms": "Si2–O5", "group": "OH₂", "length_ang": 2.054, "bond_order": 0.28, "charge": -0.73, "hydrogen_bonds_accepted": 0, "angle_from_the_leaving_atom": 87}, {"atoms": "Si2–H10", "group": "H", "length_ang": 1.523, "bond_order": 0.8, "charge": -0.27, "angle_from_the_leaving_atom": 98}]}, {"point": "saddle 2", "what": "Between the two ends of its descents, Si2–Ge4 breaks.", "unstable_mode_per_cm": "90i", "that_mode_mostly_changes": ["Si2–Ge4"], "free_energy_at_25_C_kJ_per_mol": {"ωB97M-V": 74.4, "PBE0-D3(BJ)": 77.0, "r²SCAN-D4": 70.2, "LC-ωPBE-D3(BJ)": 92.8, "ωB97M-V in C-PCM": 79.4}, "energy_without_thermal_terms_by_ωB97M-V_kJ_per_mol": 44.1, "centre": "Si2", "centre's_charge": 1.61, "centre's_neighbours": [{"atoms": "Si2–Ge4", "group": "GeH₃, which leaves", "length_ang": 3.253, "bond_order": 0.22, "charge": -0.33}, {"atoms": "Si2–O1", "group": "OH", "length_ang": 1.624, "bond_order": 0.8, "charge": -0.93, "hydrogen_bonds_accepted": 0, "angle_from_the_leaving_atom": 89}, {"atoms": "Si2–O3", "group": "OH", "length_ang": 1.644, "bond_order": 0.75, "charge": -0.91, "hydrogen_bonds_accepted": 0, "angle_from_the_leaving_atom": 81}, {"atoms": "Si2–O6", "group": "OH₂", "length_ang": 1.745, "bond_order": 0.54, "charge": -0.73, "hydrogen_bonds_accepted": 0, "angle_from_the_leaving_atom": 171}, {"atoms": "Si2–H10", "group": "H", "length_ang": 1.464, "bond_order": 0.84, "charge": -0.21, "angle_from_the_leaving_atom": 76}], "other_imaginary_modes_counted_as_real_per_cm": ["42i"]}, {"point": "intermediate 2", "what": "an intermediate with the bond broken and a new group on the centre", "molecules": "SiH₅O₃⁺ + GeH₃⁻ + 3 H₂O", "free_energy_at_25_C_kJ_per_mol": {"ωB97M-V": 63.6, "PBE0-D3(BJ)": 59.5, "r²SCAN-D4": 51.0, "LC-ωPBE-D3(BJ)": 80.7, "ωB97M-V in C-PCM": 75.1}, "energy_without_thermal_terms_by_ωB97M-V_kJ_per_mol": 21.4, "centre": "Si2", "centre's_charge": 1.68, "centre's_neighbours": [{"atoms": "Si2–Ge4", "group": "GeH₃, which leaves", "length_ang": 4.153, "bond_order": 0, "charge": -0.35}, {"atoms": "Si2–O1", "group": "OH", "length_ang": 1.628, "bond_order": 0.8, "charge": -0.91, "hydrogen_bonds_accepted": 0, "angle_from_the_leaving_atom": 52}, {"atoms": "Si2–O3", "group": "OH", "length_ang": 1.619, "bond_order": 0.82, "charge": -0.93, "hydrogen_bonds_accepted": 0, "angle_from_the_leaving_atom": 95}, {"atoms": "Si2–O8", "group": "OH₂", "length_ang": 1.71, "bond_order": 0.58, "charge": -0.77, "hydrogen_bonds_accepted": 0, "angle_from_the_leaving_atom": 68}, {"atoms": "Si2–H10", "group": "H", "length_ang": 1.463, "bond_order": 0.88, "charge": -0.18, "angle_from_the_leaving_atom": 153}]}, {"point": "saddle 3", "what": "Between the two ends of its descents, H22 moves from O8 to O7.", "unstable_mode_per_cm": "517i", "that_mode_mostly_changes": ["O8–H22", "O7–H22"], "free_energy_at_25_C_kJ_per_mol": {"ωB97M-V": 63.3, "PBE0-D3(BJ)": 58.6, "r²SCAN-D4": 49.4, "LC-ωPBE-D3(BJ)": 80.4, "ωB97M-V in C-PCM": 77.3}, "energy_without_thermal_terms_by_ωB97M-V_kJ_per_mol": 24.0, "note": "By ωB97M-V, with the thermal terms, it lies under a neighbouring minimum, and so is no barrier from that side.", "centre": "Si2", "centre's_charge": 1.68, "centre's_neighbours": [{"atoms": "Si2–Ge4", "group": "GeH₃, which leaves", "length_ang": 4.167, "bond_order": 0, "charge": -0.34}, {"atoms": "Si2–O1", "group": "OH", "length_ang": 1.635, "bond_order": 0.79, "charge": -0.91, "hydrogen_bonds_accepted": 0, "angle_from_the_leaving_atom": 53}, {"atoms": "Si2–O3", "group": "OH", "length_ang": 1.624, "bond_order": 0.81, "charge": -0.93, "hydrogen_bonds_accepted": 0, "angle_from_the_leaving_atom": 95}, {"atoms": "Si2–O8", "group": "OH", "length_ang": 1.689, "bond_order": 0.62, "charge": -0.81, "hydrogen_bonds_accepted": 1, "angle_from_the_leaving_atom": 68}, {"atoms": "Si2–H10", "group": "H", "length_ang": 1.465, "bond_order": 0.87, "charge": -0.19, "angle_from_the_leaving_atom": 154}], "other_changing_bonds": [{"atoms": "O7–H22", "length_ang": 1.199, "bond_order": 0.42}, {"atoms": "O8–H22", "length_ang": 1.218, "bond_order": 0.4}]}, {"point": "intermediate 3", "what": "an intermediate with the bond broken and a new group on the centre", "molecules": "SiH₄O₃ + GeH₃⁻ + H₃O⁺ + 2 H₂O", "free_energy_at_25_C_kJ_per_mol": {"ωB97M-V": 49.0, "PBE0-D3(BJ)": 46.6, "r²SCAN-D4": 39.4, "LC-ωPBE-D3(BJ)": 69.7, "ωB97M-V in C-PCM": 59.0}, "energy_without_thermal_terms_by_ωB97M-V_kJ_per_mol": -0.2, "centre": "Si2", "centre's_charge": 1.69, "centre's_neighbours": [{"atoms": "Si2–Ge4", "group": "GeH₃, which leaves", "length_ang": 4.492, "bond_order": 0, "charge": -0.34}, {"atoms": "Si2–O1", "group": "OH", "length_ang": 1.627, "bond_order": 0.8, "charge": -0.93, "hydrogen_bonds_accepted": 0, "angle_from_the_leaving_atom": 79}, {"atoms": "Si2–O3", "group": "OH", "length_ang": 1.636, "bond_order": 0.78, "charge": -0.91, "hydrogen_bonds_accepted": 0, "angle_from_the_leaving_atom": 55}, {"atoms": "Si2–O6", "group": "OH", "length_ang": 1.669, "bond_order": 0.68, "charge": -0.88, "hydrogen_bonds_accepted": 1, "angle_from_the_leaving_atom": 83}, {"atoms": "Si2–H10", "group": "H", "length_ang": 1.467, "bond_order": 0.86, "charge": -0.2, "angle_from_the_leaving_atom": 160}]}, {"point": "saddle 4", "what": "Between the two ends of its descents, H22 moves from O8 to Ge4.", "unstable_mode_per_cm": "836i", "that_mode_mostly_changes": ["O8–H22", "Ge4–H22"], "free_energy_at_25_C_kJ_per_mol": {"ωB97M-V": 42.1, "PBE0-D3(BJ)": 39.9, "r²SCAN-D4": 28.6, "LC-ωPBE-D3(BJ)": 56.4, "ωB97M-V in C-PCM": 44.0}, "energy_without_thermal_terms_by_ωB97M-V_kJ_per_mol": 4.5, "note": "By ωB97M-V, with the thermal terms, it lies under a neighbouring minimum, and so is no barrier from that side.", "centre": "Si2", "centre's_charge": 1.7, "centre's_neighbours": [{"atoms": "Si2–Ge4", "group": "GeH₃, which leaves", "length_ang": 4.172, "bond_order": 0, "charge": -0.17}, {"atoms": "Si2–O1", "group": "OH", "length_ang": 1.644, "bond_order": 0.74, "charge": -0.88, "hydrogen_bonds_accepted": 1, "angle_from_the_leaving_atom": 58}, {"atoms": "Si2–O3", "group": "OH", "length_ang": 1.648, "bond_order": 0.74, "charge": -0.88, "hydrogen_bonds_accepted": 1, "angle_from_the_leaving_atom": 59}, {"atoms": "Si2–O5", "group": "OH", "length_ang": 1.64, "bond_order": 0.76, "charge": -0.91, "hydrogen_bonds_accepted": 0, "angle_from_the_leaving_atom": 105}, {"atoms": "Si2–H10", "group": "H", "length_ang": 1.466, "bond_order": 0.85, "charge": -0.2, "angle_from_the_leaving_atom": 141}], "other_changing_bonds": [{"atoms": "Ge4–H22", "length_ang": 1.924, "bond_order": 0.47}, {"atoms": "O8–H22", "length_ang": 1.18, "bond_order": 0.45}]}, {"point": "the products' complex", "molecules": "SiH₄O₃ + GeH₄ + 3 H₂O", "free_energy_at_25_C_kJ_per_mol": {"ωB97M-V": -87.0, "PBE0-D3(BJ)": -72.7, "r²SCAN-D4": -85.4, "LC-ωPBE-D3(BJ)": -78.7, "ωB97M-V in C-PCM": -86.6}, "energy_without_thermal_terms_by_ωB97M-V_kJ_per_mol": -126.5, "centre": "Si2", "centre's_charge": 1.67, "centre's_neighbours": [{"atoms": "Si2–Ge4", "group": "GeH₄, which leaves", "length_ang": 4.393, "bond_order": 0, "charge": 0.39}, {"atoms": "Si2–O1", "group": "OH", "length_ang": 1.633, "bond_order": 0.79, "charge": -0.93, "hydrogen_bonds_accepted": 0}, {"atoms": "Si2–O3", "group": "OH", "length_ang": 1.633, "bond_order": 0.79, "charge": -0.94, "hydrogen_bonds_accepted": 0}, {"atoms": "Si2–O8", "group": "OH", "length_ang": 1.665, "bond_order": 0.69, "charge": -0.9, "hydrogen_bonds_accepted": 1}, {"atoms": "Si2–H10", "group": "H", "length_ang": 1.469, "bond_order": 0.86, "charge": -0.21}]}], "barrier": {"at_25_C_kJ_per_mol": {"ωB97M-V": 74.4, "PBE0-D3(BJ)": 77.0, "r²SCAN-D4": 70.2, "LC-ωPBE-D3(BJ)": 92.8, "ωB97M-V in C-PCM": 79.4}, "range_over_the_methods_kJ_per_mol": 22.6, "that_range_as_percent_of_ωB97M-V's_barrier": 30, "by_ωB97M-V_it_runs": "from the separate reactants to saddle 2", "its_parts_by_ωB97M-V_kJ_per_mol": {"energy_in_a_vacuum": 108.1, "the_continuum": -63.9, "zero_point_energy": -5.1, "thermal_enthalpy": 3.4, "minus_T_times_entropy": 31.9}, "the_same_rise_by_the_structures'_B3LYP-D4_kJ_per_mol": 84.8}, "rates": [{"celsius": 25, "barrier_by_ωB97M-V_kJ_per_mol": 74.4, "log10_of_the_rate_per_second_in_pure_water": {"ωB97M-V": -0.2, "PBE0-D3(BJ)": -0.7, "r²SCAN-D4": 0.5, "LC-ωPBE-D3(BJ)": -3.5, "ωB97M-V in C-PCM": -1.1}}, {"celsius": 80, "barrier_by_ωB97M-V_kJ_per_mol": 81.7, "log10_of_the_rate_per_second_in_pure_water": {"ωB97M-V": 0.8, "PBE0-D3(BJ)": 0.4, "r²SCAN-D4": 1.4, "LC-ωPBE-D3(BJ)": -1.9, "ωB97M-V in C-PCM": 0.0}}, {"celsius": 160, "barrier_by_ωB97M-V_kJ_per_mol": 92.7, "log10_of_the_rate_per_second_in_pure_water": {"ωB97M-V": 1.8, "PBE0-D3(BJ)": 1.5, "r²SCAN-D4": 2.3, "LC-ωPBE-D3(BJ)": -0.4, "ωB97M-V in C-PCM": 0.8}}], "another_path": {"mechanism": "direct: no adduct of the new group was found to lie on the path", "points": ["the reactants' complex", {"point": "saddle 5", "what": "Between the two ends of its descents, Si2–O7 forms, Si2–Ge4 breaks, H15 moves from O5 to O6 and H19 moves from O7 to O5.", "unstable_mode_per_cm": "111i", "that_mode_mostly_changes": ["Si2–Ge4"], "free_energy_at_25_C_kJ_per_mol": {"ωB97M-V": 78.6, "PBE0-D3(BJ)": 75.0, "r²SCAN-D4": 67.1, "LC-ωPBE-D3(BJ)": 92.0, "ωB97M-V in C-PCM": 82.6}, "energy_without_thermal_terms_by_ωB97M-V_kJ_per_mol": 36.8, "centre": "Si2", "centre's_charge": 1.55, "centre's_neighbours": [{"atoms": "Si2–Ge4", "group": "GeH₃, which leaves", "length_ang": 2.992, "bond_order": 0.36, "charge": -0.28}, {"atoms": "Si2–O1", "group": "OH", "length_ang": 1.671, "bond_order": 0.7, "charge": -0.88, "hydrogen_bonds_accepted": 1, "angle_from_the_leaving_atom": 85}, {"atoms": "Si2–O3", "group": "OH", "length_ang": 1.657, "bond_order": 0.74, "charge": -0.91, "hydrogen_bonds_accepted": 0, "angle_from_the_leaving_atom": 86}, {"atoms": "Si2–O7", "group": "OH", "length_ang": 1.718, "bond_order": 0.59, "charge": -0.85, "hydrogen_bonds_accepted": 1, "angle_from_the_leaving_atom": 178}, {"atoms": "Si2–H10", "group": "H", "length_ang": 1.471, "bond_order": 0.83, "charge": -0.22, "angle_from_the_leaving_atom": 80}], "other_changing_bonds": [{"atoms": "O5–H15", "length_ang": 1.071, "bond_order": 0.57}, {"atoms": "O5–H19", "length_ang": 1.049, "bond_order": 0.61}, {"atoms": "O6–H15", "length_ang": 1.414, "bond_order": 0.26}, {"atoms": "O7–H19", "length_ang": 1.455, "bond_order": 0.22}], "other_imaginary_modes_counted_as_real_per_cm": ["46i"]}, "intermediate 3", "saddle 4", "the products' complex"], "barrier_at_25_C_kJ_per_mol": {"ωB97M-V": 78.6, "PBE0-D3(BJ)": 75.0, "r²SCAN-D4": 67.1, "LC-ωPBE-D3(BJ)": 92.0, "ωB97M-V in C-PCM": 82.6}}, "a_third_path": {"mechanism": "associative: the centre takes a new group, and the bond breaks afterwards", "points": ["the reactants' complex", {"point": "saddle 6", "what": "Between the two ends of its descents, Si2–O6 forms, H17 moves from O6 to O8 and H22 moves from O8 to O5.", "unstable_mode_per_cm": "605i", "that_mode_mostly_changes": ["O5–H22", "O8–H22"], "free_energy_at_25_C_kJ_per_mol": {"ωB97M-V": 85.2, "PBE0-D3(BJ)": 76.0, "r²SCAN-D4": 65.5, "LC-ωPBE-D3(BJ)": 90.4, "ωB97M-V in C-PCM": 89.2}, "energy_without_thermal_terms_by_ωB97M-V_kJ_per_mol": 36.3, "note": "By ωB97M-V, with the thermal terms, it lies under a neighbouring minimum, and so is no barrier from that side.", "centre": "Si2", "centre's_charge": 1.4, "centre's_neighbours": [{"atoms": "Si2–Ge4", "group": "GeH₃, which leaves", "length_ang": 2.605, "bond_order": 0.66, "charge": -0.09}, {"atoms": "Si2–O1", "group": "OH", "length_ang": 1.701, "bond_order": 0.67, "charge": -0.88, "hydrogen_bonds_accepted": 1, "angle_from_the_leaving_atom": 92}, {"atoms": "Si2–O3", "group": "OH", "length_ang": 1.7, "bond_order": 0.67, "charge": -0.87, "hydrogen_bonds_accepted": 1, "angle_from_the_leaving_atom": 92}, {"atoms": "Si2–O6", "group": "OH", "length_ang": 1.774, "bond_order": 0.52, "charge": -0.87, "hydrogen_bonds_accepted": 1, "angle_from_the_leaving_atom": 176}, {"atoms": "Si2–H10", "group": "H", "length_ang": 1.493, "bond_order": 0.81, "charge": -0.23, "angle_from_the_leaving_atom": 85}], "other_changing_bonds": [{"atoms": "O5–H22", "length_ang": 1.236, "bond_order": 0.4}, {"atoms": "O6–H17", "length_ang": 1.488, "bond_order": 0.21}, {"atoms": "O8–H17", "length_ang": 1.042, "bond_order": 0.63}, {"atoms": "O8–H22", "length_ang": 1.186, "bond_order": 0.44}]}, {"point": "intermediate 4", "what": "an adduct", "molecules": "GeSiH₇O₃⁻ + H₃O⁺ + 2 H₂O", "free_energy_at_25_C_kJ_per_mol": {"ωB97M-V": 88.3, "PBE0-D3(BJ)": 82.1, "r²SCAN-D4": 73.5, "LC-ωPBE-D3(BJ)": 93.6, "ωB97M-V in C-PCM": 92.1}, "energy_without_thermal_terms_by_ωB97M-V_kJ_per_mol": 28.1, "centre": "Si2", "centre's_charge": 1.37, "centre's_neighbours": [{"atoms": "Si2–Ge4", "group": "GeH₃, which leaves", "length_ang": 2.549, "bond_order": 0.71, "charge": -0.04}, {"atoms": "Si2–O1", "group": "OH", "length_ang": 1.775, "bond_order": 0.54, "charge": -0.9, "hydrogen_bonds_accepted": 1, "angle_from_the_leaving_atom": 175}, {"atoms": "Si2–O3", "group": "OH", "length_ang": 1.725, "bond_order": 0.62, "charge": -0.86, "hydrogen_bonds_accepted": 1, "angle_from_the_leaving_atom": 92}, {"atoms": "Si2–O8", "group": "OH", "length_ang": 1.705, "bond_order": 0.66, "charge": -0.88, "hydrogen_bonds_accepted": 1, "angle_from_the_leaving_atom": 86}, {"atoms": "Si2–H10", "group": "H", "length_ang": 1.495, "bond_order": 0.82, "charge": -0.23, "angle_from_the_leaving_atom": 90}]}, {"point": "saddle 7", "what": "Between the two ends of its descents, Si2–Ge4 breaks.", "unstable_mode_per_cm": "76i", "that_mode_mostly_changes": ["Si2–Ge4"], "free_energy_at_25_C_kJ_per_mol": {"ωB97M-V": 87.2, "PBE0-D3(BJ)": 82.7, "r²SCAN-D4": 74.2, "LC-ωPBE-D3(BJ)": 101.0, "ωB97M-V in C-PCM": 92.7}, "energy_without_thermal_terms_by_ωB97M-V_kJ_per_mol": 31.0, "note": "By ωB97M-V, with the thermal terms, it lies under a neighbouring minimum, and so is no barrier from that side.", "centre": "Si2", "centre's_charge": 1.5, "centre's_neighbours": [{"atoms": "Si2–Ge4", "group": "GeH₃, which leaves", "length_ang": 2.861, "bond_order": 0.45, "charge": -0.24}, {"atoms": "Si2–O1", "group": "OH", "length_ang": 1.681, "bond_order": 0.69, "charge": -0.88, "hydrogen_bonds_accepted": 1, "angle_from_the_leaving_atom": 88}, {"atoms": "Si2–O3", "group": "OH", "length_ang": 1.715, "bond_order": 0.61, "charge": -0.89, "hydrogen_bonds_accepted": 1, "angle_from_the_leaving_atom": 175}, {"atoms": "Si2–O6", "group": "OH", "length_ang": 1.687, "bond_order": 0.67, "charge": -0.86, "hydrogen_bonds_accepted": 1, "angle_from_the_leaving_atom": 88}, {"atoms": "Si2–H10", "group": "H", "length_ang": 1.477, "bond_order": 0.83, "charge": -0.21, "angle_from_the_leaving_atom": 78}]}, "intermediate 3", "saddle 4", "the products' complex"], "barrier_at_25_C_kJ_per_mol": {"ωB97M-V": 88.3, "PBE0-D3(BJ)": 82.7, "r²SCAN-D4": 74.2, "LC-ωPBE-D3(BJ)": 101.0, "ωB97M-V in C-PCM": 92.7}}, "net_reaction": {"about": "That bond's reaction with the neutral reagent, between separate molecules in the continuum with no explicit water, each at 1 mol/L but for water, which is pure. Against eight measured equilibria, ωB97M-V's net reactions are 28 kJ/mol (109%) too favourable for the four in which HF replaces a borate's OH, and 6 (47%) off on average for the rest.", "smiles": "O + O[SiH](O)[GeH3] >> O[SiH](O)O + [GeH4]", "free_energy_at_25_C_kJ_per_mol": {"ωB97M-V": -113.5, "PBE0-D3(BJ)": -97.4, "r²SCAN-D4": -110.1, "LC-ωPBE-D3(BJ)": -104.4, "CCSD(T)": -109.9, "ωB97M-V in C-PCM": -118.1}, "energy_without_thermal_terms_by_ωB97M-V_kJ_per_mol": -98.0}, "starts_in_the_search": 8978, "series": ["Si–GeH₃, with H or OH on the centre, in which what changes is the number of OH groups on the centre", "SiH(OH)₂–GeH₃ with each etchant"], "structures_ang": {"the separate cluster": ["O -0.442 -1.701 1.087", "Si 0.398 -0.875 -0.080", "O 1.960 -0.558 0.377", "Ge -0.744 1.148 -0.652", "H -0.823 -1.207 1.831", "H 0.532 -1.844 -1.187", "H 2.138 0.203 0.952", "H -0.826 2.081 0.575", "H -0.011 1.902 -1.780", "H -2.182 0.850 -1.123"], "the reactants' complex": ["O -1.861 1.115 -0.449", "Si -1.460 -0.225 -1.319", "O -0.931 -1.462 -0.348", "Ge 0.250 0.297 -2.913", "O 1.697 -1.395 0.182", "O 0.274 2.343 0.638", "O 1.010 0.261 2.268", "O -1.382 -1.039 2.392", "H -1.105 1.623 -0.043", "H -2.726 -0.686 -1.930", "H 0.955 2.413 -0.049", "H 1.513 0.829 -2.198", "H -0.215 1.384 -3.906", "H 0.669 -0.942 -3.734", "H 1.623 -0.782 0.952", "H 0.054 -1.508 -0.189", "H 2.137 -0.878 -0.510", "H 0.610 1.650 1.259", "H 0.157 -0.206 2.464", "H 1.462 0.376 3.118", "H -1.348 -1.289 1.441", "H -1.383 -1.880 2.875"], "saddle 1": ["O -1.440 1.550 -1.505", "Si -1.274 -0.022 -0.949", "O -2.005 -0.425 0.516", "Ge 0.735 -1.199 -1.498", "O 1.481 -0.364 2.286", "O 0.047 1.091 0.458", "O 1.842 2.609 -0.966", "O -0.843 -1.737 2.647", "H -2.078 1.626 -2.230", "H -2.271 -0.692 -1.868", "H -2.845 -0.894 0.390", "H 0.494 -2.239 -2.621", "H 1.314 -1.972 -0.290", "H 1.855 -0.255 -1.998", "H 0.592 0.567 1.099", "H 2.084 -0.945 1.798", "H 0.706 -0.937 2.512", "H 0.685 1.664 -0.033", "H 2.142 1.994 -1.655", "H 1.399 3.322 -1.454", "H -1.326 -1.485 3.449", "H -1.296 -1.258 1.912"], "intermediate 1": ["O 1.763 1.635 -1.029", "Si 0.854 0.231 -1.207", "O 1.496 -1.270 -0.748", "Ge -1.541 0.418 -1.312", "O 0.683 0.464 0.827", "O -0.949 -1.230 2.117", "O -0.193 2.934 1.491", "O 0.179 -3.232 0.664", "H 2.145 1.930 -1.868", "H 1.123 0.049 -2.694", "H 1.850 -1.752 -1.511", "H -2.253 -0.860 -0.800", "H -2.037 0.635 -2.765", "H -2.117 1.587 -0.472", "H 0.400 1.383 1.080", "H 0.063 -0.155 1.307", "H -1.855 -1.100 1.795", "H -0.633 -2.053 1.665", "H 0.435 3.632 1.246", "H -0.951 3.070 0.899", "H 0.834 -3.752 1.154", "H 0.703 -2.563 0.161"], "saddle 2": ["O 0.426 0.551 -0.799", "Si -0.020 -0.297 0.513", "O -1.607 -0.682 0.700", "Ge -0.116 -2.989 -1.310", "O 2.145 2.150 2.342", "O -0.023 0.980 1.703", "O -1.924 2.652 1.870", "O 0.544 -0.226 -3.367", "H 0.442 0.194 -1.726", "H 1.003 -1.161 1.104", "H -1.857 -1.444 0.148", "H 0.192 -2.899 -2.887", "H -1.133 -4.212 -1.457", "H 1.159 -3.892 -0.979", "H 2.692 1.608 2.934", "H 2.707 2.325 1.569", "H 0.861 1.446 1.957", "H -0.805 1.656 1.756", "H -2.758 2.212 2.106", "H -2.100 3.082 1.017", "H 0.377 -1.189 -3.324", "H -0.204 0.132 -3.871"], "intermediate 2": ["O -1.668 -1.058 -0.902", "Si -2.064 -0.143 0.386", "O -2.207 1.443 0.092", "Ge 1.642 -0.525 -1.450", "O -0.449 2.264 -1.735", "O 0.990 1.429 1.606", "O 0.575 -2.376 1.612", "O -0.794 -0.292 1.521", "H -0.768 -0.897 -1.296", "H -3.279 -0.673 1.005", "H -1.592 1.841 -0.590", "H 1.972 -1.869 -0.634", "H 2.454 0.416 -0.429", "H 2.858 -0.688 -2.464", "H 0.082 1.440 -1.842", "H -0.854 2.410 -2.605", "H 0.667 2.321 1.395", "H 1.570 1.177 0.853", "H 0.058 -3.192 1.506", "H 1.130 -2.313 0.804", "H -0.063 0.491 1.582", "H -0.260 -1.206 1.586"], "saddle 3": ["O -1.704 -1.042 -0.906", "Si -2.066 -0.134 0.405", "O -2.204 1.455 0.100", "Ge 1.647 -0.525 -1.447", "O -0.451 2.252 -1.759", "O 1.005 1.460 1.643", "O 0.594 -2.290 1.563", "O -0.817 -0.331 1.526", "H -0.808 -0.895 -1.303", "H -3.300 -0.648 1.003", "H -1.594 1.841 -0.591", "H 1.917 -1.882 -0.617", "H 2.468 0.386 -0.409", "H 2.885 -0.753 -2.423", "H 0.081 1.428 -1.854", "H -0.862 2.380 -2.629", "H 0.691 2.349 1.412", "H 1.577 1.190 0.895", "H 0.088 -3.118 1.478", "H 1.141 -2.211 0.739", "H -0.136 0.436 1.616", "H -0.150 -1.349 1.558"], "intermediate 3": ["O -1.269 2.341 0.562", "Si -1.541 1.862 -0.969", "O -2.508 0.553 -1.133", "Ge -0.868 -2.088 1.061", "O 0.453 0.779 2.015", "O -0.035 1.547 -1.615", "O 1.955 0.789 -0.069", "O 2.429 -1.669 -0.553", "H -0.680 1.822 1.163", "H -2.215 2.955 -1.679", "H -2.239 -0.309 -0.746", "H -1.870 -1.847 -0.176", "H -1.646 -3.381 1.578", "H 0.165 -2.935 0.159", "H 1.251 1.097 -0.723", "H 0.744 0.896 2.934", "H 2.164 -0.201 -0.292", "H 0.017 1.143 -2.497", "H 1.480 0.793 0.838", "H 1.612 -2.159 -0.313", "H 0.033 -0.134 1.950", "H 2.570 -1.855 -1.496"], "saddle 4": ["O 0.206 1.154 1.482", "Si -1.410 0.894 1.328", "O -1.772 -0.290 0.240", "Ge 1.377 -2.073 0.414", "O -1.954 0.504 2.826", "O -1.144 0.012 -2.476", "O 1.813 2.079 -0.619", "O 1.449 -0.139 -2.003", "H 0.775 0.420 1.785", "H -1.989 2.127 0.787", "H -1.521 -0.725 -2.982", "H 2.176 -3.390 0.743", "H -0.092 -2.592 0.731", "H 1.608 -1.303 1.787", "H -2.859 0.174 2.933", "H -1.438 -1.194 0.402", "H 1.224 1.877 0.143", "H -1.474 -0.107 -1.557", "H 1.436 2.873 -1.030", "H 1.625 0.741 -1.539", "H 0.473 -0.108 -2.262", "H 1.492 -0.935 -1.134"], "the products' complex": ["O -0.499 0.541 1.546", "Si 1.076 0.118 1.612", "O 1.866 0.280 0.191", "Ge -0.059 3.175 -1.332", "O 0.465 -0.580 -1.950", "O -0.931 -3.126 1.074", "O -1.750 -0.966 -0.346", "O 1.090 -1.471 2.109", "H -1.071 0.081 0.880", "H 1.749 0.976 2.596", "H -0.520 -3.825 0.542", "H 0.570 3.433 0.047", "H -1.249 2.212 -1.189", "H -0.550 4.509 -1.927", "H 0.991 2.558 -2.272", "H 1.411 -0.039 -0.637", "H 0.342 0.182 -2.538", "H -1.591 -1.842 0.093", "H -2.691 -0.936 -0.576", "H -0.412 -0.711 -1.518", "H 1.941 -1.937 2.124", "H -0.179 -2.633 1.472"], "saddle 5": ["O 1.076 -0.966 -0.552", "Si 1.185 0.254 0.586", "O 0.176 1.563 0.475", "Ge 2.861 1.665 -1.452", "O -2.239 -0.146 2.100", "O -3.222 -0.643 -0.125", "O 0.219 -0.501 1.789", "O -1.320 -2.120 -1.265", "H 1.567 -0.787 -1.369", "H 2.458 0.354 1.316", "H 0.444 2.206 -0.197", "H 3.334 0.988 -2.814", "H 2.535 3.098 -2.061", "H 4.308 2.013 -0.895", "H -2.686 -0.318 1.142", "H -2.391 0.784 2.344", "H -0.449 -1.749 -0.986", "H -3.327 0.158 -0.664", "H -1.205 -0.285 1.991", "H 0.536 -1.344 2.148", "H -1.332 -3.027 -0.921", "H -2.527 -1.196 -0.590"], "saddle 6": ["O -1.504 0.592 -0.304", "Si -0.874 -0.801 0.441", "O 0.762 -1.174 0.167", "Ge -1.641 -2.329 -1.524", "O 2.343 1.024 -0.088", "O -0.361 0.133 1.861", "O 0.383 2.466 -1.138", "O 1.724 1.513 2.189", "H -1.964 0.427 -1.140", "H -1.783 -1.637 1.280", "H 0.908 -1.762 -0.589", "H -1.403 -3.857 -1.241", "H -3.202 -2.303 -1.707", "H -1.155 -2.213 -3.015", "H 1.888 0.139 -0.108", "H 1.709 1.620 -0.591", "H 0.850 0.950 2.143", "H -1.105 0.438 2.400", "H -0.336 1.851 -0.855", "H 0.311 2.511 -2.104", "H 2.314 1.084 2.831", "H 2.135 1.326 1.092"], "intermediate 4": ["O -0.931 -1.183 1.567", "Si 0.053 -1.373 0.102", "O -1.190 -0.642 -0.846", "Ge 1.625 -1.553 -1.896", "O -1.821 1.225 2.240", "O -1.422 1.872 -0.175", "O 1.126 2.198 -0.252", "O 1.235 -0.354 0.789", "H -1.656 -1.821 1.627", "H 0.052 -2.862 0.229", "H -1.440 0.913 -0.518", "H 2.931 -2.351 -1.556", "H 1.096 -2.337 -3.150", "H 2.206 -0.253 -2.557", "H -1.210 1.627 2.877", "H -1.020 -0.652 -1.800", "H -1.480 0.293 2.082", "H -1.608 1.753 0.842", "H -0.430 2.132 -0.252", "H 1.493 2.236 -1.149", "H 1.069 -0.152 1.725", "H 1.321 1.283 0.072"], "saddle 7": ["O -1.443 -0.124 -0.851", "Si -0.186 -1.144 -0.400", "O 0.928 -0.601 -1.585", "Ge -1.910 -2.254 1.595", "O -0.815 2.566 -0.395", "O 0.798 -0.601 0.859", "O 2.686 1.418 -1.514", "O 1.447 1.947 0.627", "H -2.264 -0.263 -0.354", "H -0.240 -2.563 -0.804", "H 0.709 -0.860 -2.492", "H -3.168 -2.946 0.920", "H -1.283 -3.550 2.262", "H -2.635 -1.663 2.877", "H -1.134 1.654 -0.601", "H -1.469 2.938 0.218", "H 1.246 0.984 0.858", "H 0.433 -0.794 1.736", "H 2.109 0.612 -1.626", "H 3.589 1.085 -1.391", "H 2.052 1.853 -0.212", "H 0.546 2.305 0.272"]}, "run_times": ["search by a learned potential (OrbMol-v2) plus a model of solvation, 2 runs (12 to 22 atoms): 287 to 1,305 s each on 16 vCPUs (AMD EPYC).", "convergence of saddles, with the descents to their ends, by B3LYP-D4 in C-PCM water, in PySCF, 9 runs (22 atoms): 232 to 1,258 s each on 8 vCPUs (AMD EPYC).", "relaxation of the lowest candidates by B3LYP-D4 in C-PCM water, in PySCF, 6 runs (22 atoms): 117 to 325 s each on 8 vCPUs (AMD EPYC, Intel Xeon).", "vibrations by B3LYP-D4 in C-PCM water, in PySCF, 13 runs (22 atoms): 372 to 985 s each on 16 vCPUs (AMD EPYC, Intel Xeon).", "def2-TZVPD single points in PySCF, in four functionals in SMD water, and in ωB97M-V also in C-PCM and a vacuum, 22 runs (3 to 22 atoms): 18 to 534 s each on 4 vCPUs (AMD EPYC).", "search by a learned potential (OrbMol-v2) plus a model of solvation, 4 runs (3 to 10 atoms): 10 to 215 s each on 4 vCPUs (AMD EPYC).", "relaxation of the lowest candidates by B3LYP-D4 in C-PCM water, in PySCF, 5 runs (3 to 12 atoms): 17 to 133 s each on 4 vCPUs (AMD EPYC).", "vibrations by B3LYP-D4 in C-PCM water, in PySCF, 5 runs (3 to 12 atoms): 7 to 235 s each on 4 vCPUs (AMD EPYC, Intel Xeon)."]}